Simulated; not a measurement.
{"material": "amorphous SiO₂/largely crystalline HfO₂ with an oxide layer of 75% Ga and 25% Mo", "family": "dipole layers between amorphous silica and largely crystalline hafnia", "design": {"dopant": "Mo", "codopant": "Ga", "share": 75}, "added_cations_1e14_per_cm2": {"Ga": 5.44, "Mo": 1.81}, "method": "Learned potentials made this structure. NEP89 quenched the two films, and PET-MAD relaxed them, and then, with every mass set to 25 u, melted the middle of the stack at 5000 K, held it at 3200 K for 4.5 ps, cooled it to 1400 K in 9 ps and then to 100 K, and relaxed it. r²SCAN at 500 eV (PAW, Γ point, dipole correction) then relaxed it for up to 12 steps, towards 0.12 eV/Å. Atoms tagged 0 stayed where the potentials put them, and those tagged 2 moved as one body. The undoped stacks' and crystalline oxides' values were calculated beforehand in the DFT code, with the same PAW files. A threshold shift is the vacuum step of a blank, which is the same stack with a layer of HfO₂, less this stack's.", "check_against_measurements": "This method missed its check: for six elements, differences between mean shifts were 0.32 V off, where 0.25 was allowed and predicting no change gives 0.44. That supports a large change's direction, and not its size. The other quantities are unchecked. No measured shift was compared for Ga. No measured shift was compared for Mo.", "limits": "There is no silicon channel, gate metal or fixed charge, and the layer was put at the interface by hand. The potentials have no explicit long-range electrostatics. PET-MAD's energies favour large dipoles more than r²SCAN's do, so it probably exaggerates differences between layers. The slab's free faces can set its gap. The melt's height is fixed by an assumed volume for each oxide, which the added thickness mostly repeats.", "note": "This is one small glass. Its step scatters from glass to glass by 0.6 to 1.2 V, depending on the layer, so only the mean of many is a prediction. A state's shares are as the DFT code divides it among the atoms, and another division would give other shares.", "zero_of_the_shifts": "The blank only adds HfO₂ to HfO₂, which should shift nothing, yet its vacuum step lies 0.26 ± 0.05 V from that of the stack with no layer, for an unknown cause. So the zero of these shifts is unsure by about that much, and those from the blank were mostly more negative than the measured ones.", "threshold_shift_of_all_cells_V": {"mean": 0.204, "standard_error": 0.068, "cells": 126, "mean_from_the_stack_with_no_layer": 0.467}, "r2SCAN": {"vacuum_step_hafnia_less_silica_eV": -1.881, "slab_gap_eV": 2.743, "highest_filled_state_shares": {"Si": 0.0, "O": 0.92, "Hf": 0.06, "Ga": 0.02, "Mo": 0.0}, "lowest_empty_state_shares": {"Si": 0.0, "O": 0.4, "Hf": 0.03, "Ga": 0.01, "Mo": 0.56}, "threshold_shift_V": 0.488, "largest_force_left_eV_per_angstrom": 0.078, "dopants": {"Ga": {"effective_coordination_number": 4.25, "oxygen_bond_angstrom": 1.866, "share_of_its_oxygens_on_Si": 0.05, "share_of_its_oxygens_on_Hf": 0.79}, "Mo": {"effective_coordination_number": 3.9, "oxygen_bond_angstrom": 1.781, "share_of_its_oxygens_on_Si": 0.0, "share_of_its_oxygens_on_Hf": 0.38}}, "Si_O_Si_bridges": 47, "oxygens_on_one_Si": 2, "O_O_bonds": 0}, "structure_from_the_learned_potentials": {"cell_angstrom": [10.5, 10.5, 29.0], "elements": "Si O O O O O O O O O Si Si O Si O O O O O Si O O Si Si Si O O Si O O O O O Si Si Si Si O O O Si O Si O O Si O Si O O O O O O O Si Si O O Si O Si Si O O Si O O O O O Si Hf Hf O Hf Hf O O O Hf O Hf O O O O O O O O O O O Hf Hf O O O O O O O O O O O Hf O O O Hf O Hf Hf O Hf O O Hf O Hf Hf O O Hf O O Hf O O Hf Hf O Hf O O O Hf O Hf O O Hf O O Ga Ga O O Ga O O Mo O Mo O O O O O Ga O Ga O O Ga", "tags": "01001000000011111010000110011010001111010101011010101011001001100001111011121212221222222221112211222112122112121211121212221112211121211112122111111111111111111111111", "positions_angstrom": [[1.001, 0.464, 6.186], [0.665, 9.472, 10.176], [0.733, 9.462, 5.56], [10.414, 1.648, 5.845], [2.722, 8.839, 11.777], [9.079, 9.995, 8.523], [3.467, 5.588, 7.398], [7.79, 6.24, 5.198], [2.524, 7.428, 5.573], [0.857, 7.606, 7.511], [3.625, 1.691, 6.65], [9.263, 5.832, 5.781], [9.662, 2.02, 12.088], [4.19, 9.458, 11.558], [7.111, 1.376, 12.561], [7.679, 3.908, 12.138], [7.274, 6.542, 11.58], [1.061, 4.887, 7.748], [0.559, 10.046, 12.88], [0.24, 6.236, 8.141], [2.949, 3.075, 7.136], [9.174, 3.035, 7.878], [0.988, 7.881, 5.909], [8.138, 5.204, 11.272], [2.366, 4.193, 11.042], [4.939, 6.402, 5.25], [7.831, 2.153, 5.82], [0.464, 1.992, 11.092], [0.27, 6.454, 9.71], [4.55, 7.909, 7.33], [4.505, 1.752, 10.139], [6.599, 3.22, 7.878], [0.977, 0.293, 7.792], [2.572, 4.368, 8.011], [8.072, 2.372, 11.731], [0.039, 10.461, 9.055], [0.454, 6.266, 11.302], [7.447, 8.958, 10.368], [10.41, 6.859, 5.188], [10.479, 3.042, 17.986], [3.802, 6.824, 6.365], [7.83, 2.305, 10.108], [9.294, 2.764, 6.254], [8.034, 4.804, 9.671], [5.089, 1.95, 5.982], [6.454, 7.774, 10.928], [2.988, 4.262, 9.556], [7.906, 3.385, 8.855], [0.905, 3.515, 10.871], [3.947, 0.714, 7.883], [1.926, 1.246, 11.332], [9.305, 6.053, 7.405], [10.371, 1.391, 9.748], [6.349, 5.993, 7.36], [1.935, 5.63, 11.636], [3.526, 1.681, 11.456], [7.565, 9.588, 8.854], [6.233, 4.165, 5.423], [0.412, 7.678, 12.042], [6.339, 5.727, 5.753], [6.504, 0.295, 8.628], [4.932, 0.52, 9.133], [1.118, 9.09, 11.701], [2.498, 0.951, 5.738], [7.126, 8.416, 7.835], [6.422, 2.822, 6.291], [9.533, 4.225, 5.528], [9.663, 5.435, 11.753], [5.666, 7.154, 9.646], [3.363, 3.245, 11.936], [4.457, 9.712, 9.966], [5.906, 7.376, 8.065], [1.667, 10.292, 19.736], [9.037, 2.791, 19.544], [4.661, 2.708, 15.581], [8.809, 7.042, 23.383], [7.238, 8.74, 16.049], [1.805, 8.296, 21.799], [2.485, 1.347, 18.6], [1.808, 0.321, 21.993], [3.558, 9.708, 22.282], [5.307, 8.296, 21.801], [0.999, 7.827, 16.952], [0.061, 5.892, 23.806], [3.557, 3.085, 23.754], [8.808, 5.569, 21.997], [0.058, 8.332, 23.755], [5.306, 3.045, 21.797], [7.054, 3.084, 23.753], [7.057, 8.334, 23.758], [3.559, 0.645, 23.807], [4.173, 0.438, 12.314], [3.56, 9.555, 20.12], [10.432, 9.473, 20.202], [3.558, 4.457, 22.282], [0.058, 9.706, 22.285], [4.851, 6.588, 19.103], [5.506, 1.315, 18.298], [0.058, 3.083, 23.752], [7.057, 0.644, 23.812], [1.808, 3.046, 21.797], [5.398, 8.936, 17.657], [0.117, 4.315, 20.14], [3.558, 5.894, 23.81], [3.591, 3.908, 20.028], [8.807, 8.296, 21.801], [5.31, 0.32, 21.993], [3.566, 5.305, 18.284], [8.616, 6.206, 14.214], [5.307, 5.571, 21.994], [9.289, 3.804, 15.509], [7.057, 9.707, 22.287], [10.454, 5.996, 16.348], [1.809, 7.041, 23.381], [6.895, 5.615, 18.473], [8.665, 4.703, 18.218], [10.093, 10.194, 14.583], [8.807, 0.32, 21.998], [5.391, 8.445, 11.981], [5.308, 1.792, 23.381], [2.596, 8.025, 15.912], [8.808, 1.792, 23.382], [5.307, 7.042, 23.383], [7.056, 5.895, 23.807], [1.439, 9.572, 17.911], [5.308, 8.459, 19.604], [6.949, 9.656, 20.111], [0.058, 0.644, 23.808], [1.809, 1.793, 23.38], [1.941, 6.54, 18.304], [8.429, 1.711, 17.85], [0.217, 5.219, 18.269], [7.056, 4.457, 22.282], [6.855, 4.653, 15.885], [0.059, 4.457, 22.282], [8.148, 9.463, 14.326], [6.988, 4.323, 20.127], [2.01, 4.107, 17.988], [8.792, 8.423, 19.537], [1.81, 5.571, 21.99], [1.671, 2.927, 19.584], [3.554, 8.335, 23.752], [8.807, 3.046, 21.798], [5.569, 2.898, 19.695], [10.13, 8.722, 15.838], [0.245, 1.544, 20.044], [5.066, 1.178, 16.528], [9.64, 2.175, 16.482], [7.274, 1.801, 20.026], [7.2, 7.171, 19.647], [4.22, 8.732, 16.131], [5.621, 8.153, 15.17], [7.702, 6.803, 16.804], [8.734, 5.477, 15.711], [9.998, 7.168, 18.64], [5.139, 4.443, 15.379], [3.635, 0.092, 16.151], [6.442, 0.307, 15.727], [0.652, 1.042, 15.909], [8.112, 9.47, 17.874], [4.016, 5.525, 16.299], [7.22, 0.478, 18.636], [5.006, 4.845, 13.765], [2.054, 0.559, 16.919], [8.94, 1.33, 14.923], [5.407, 4.17, 18.11], [7.364, 0.692, 14.187]]}, "structure_after_r2SCAN": {"cell_angstrom": [10.5, 10.5, 29.0], "elements": "Si O O O O O O O O O Si Si O Si O O O O O Si O O Si Si Si O O Si O O O O O Si Si Si Si O O O Si O Si O O Si O Si O O O O O O O Si Si O O Si O Si Si O O Si O O O O O Si Hf Hf O Hf Hf O O O Hf O Hf O O O O O O O O O O O Hf Hf O O O O O O O O O O O Hf O O O Hf O Hf Hf O Hf O O Hf O Hf Hf O O Hf O O Hf O O Hf Hf O Hf O O O Hf O Hf O O Hf O O Ga Ga O O Ga O O Mo O Mo O O O O O Ga O Ga O O Ga", "tags": "01001000000011111010000110011010001111010101011010101011001001100001111011121212221222222221112211222112122112121211121212221112211121211112122111111111111111111111111", "positions_angstrom": [[1.001, 0.464, 6.186], [0.683, 9.452, 10.144], [0.733, 9.462, 5.56], [10.414, 1.648, 5.845], [2.74, 8.825, 11.74], [9.079, 9.995, 8.523], [3.467, 5.588, 7.398], [7.79, 6.24, 5.198], [2.524, 7.428, 5.573], [0.857, 7.606, 7.511], [3.625, 1.691, 6.65], [9.263, 5.832, 5.781], [9.68, 2.032, 12.072], [4.202, 9.462, 11.541], [7.12, 1.391, 12.51], [7.696, 3.916, 12.131], [7.288, 6.548, 11.578], [1.061, 4.887, 7.748], [0.614, 10.088, 12.816], [0.24, 6.236, 8.141], [2.949, 3.075, 7.136], [9.174, 3.035, 7.878], [0.988, 7.881, 5.909], [8.149, 5.213, 11.263], [2.369, 4.19, 11.036], [4.939, 6.402, 5.25], [7.831, 2.153, 5.82], [0.479, 1.991, 11.068], [0.274, 6.455, 9.711], [4.55, 7.909, 7.33], [4.539, 1.763, 10.134], [6.599, 3.22, 7.878], [0.977, 0.293, 7.792], [2.572, 4.368, 8.011], [8.092, 2.389, 11.703], [0.04, 10.451, 9.046], [0.462, 6.268, 11.3], [7.45, 8.961, 10.367], [10.41, 6.859, 5.188], [10.596, 3.173, 17.88], [3.802, 6.824, 6.365], [7.838, 2.305, 10.093], [9.294, 2.764, 6.254], [8.045, 4.804, 9.668], [5.089, 1.95, 5.982], [6.462, 7.776, 10.925], [2.998, 4.268, 9.556], [7.906, 3.385, 8.855], [0.909, 3.515, 10.839], [3.947, 0.714, 7.883], [1.951, 1.255, 11.272], [9.305, 6.053, 7.405], [10.36, 1.373, 9.747], [6.349, 5.993, 7.36], [1.93, 5.616, 11.651], [3.543, 1.687, 11.433], [7.565, 9.588, 8.854], [6.233, 4.165, 5.423], [0.43, 7.684, 12.038], [6.339, 5.727, 5.753], [6.504, 0.295, 8.628], [4.941, 0.528, 9.124], [1.141, 9.084, 11.664], [2.498, 0.951, 5.738], [7.126, 8.416, 7.835], [6.422, 2.822, 6.291], [9.533, 4.225, 5.528], [9.672, 5.437, 11.754], [5.673, 7.153, 9.647], [3.364, 3.244, 11.935], [4.469, 9.72, 9.956], [5.906, 7.376, 8.065], [1.78, 10.417, 19.626], [9.138, 2.936, 19.434], [4.852, 2.835, 15.46], [8.93, 7.154, 23.274], [7.354, 8.855, 15.983], [1.926, 8.408, 21.69], [2.614, 1.478, 18.493], [1.929, 0.434, 21.885], [3.679, 9.82, 22.174], [5.428, 8.408, 21.692], [1.145, 7.949, 16.833], [0.182, 6.004, 23.698], [3.679, 3.197, 23.645], [8.929, 5.682, 21.888], [0.179, 8.444, 23.647], [5.427, 3.158, 21.689], [7.175, 3.196, 23.644], [7.178, 8.446, 23.65], [3.68, 0.757, 23.698], [4.173, 0.439, 12.299], [3.682, 9.681, 20.017], [10.557, 9.589, 20.093], [3.679, 4.569, 22.174], [0.179, 9.819, 22.176], [4.968, 6.722, 18.985], [5.612, 1.452, 18.21], [0.18, 3.196, 23.643], [7.178, 0.757, 23.703], [1.929, 3.159, 21.689], [5.518, 9.072, 17.564], [0.235, 4.436, 20.039], [3.68, 6.006, 23.701], [3.716, 4.042, 19.927], [8.928, 8.408, 21.692], [5.431, 0.433, 21.884], [3.687, 5.435, 18.178], [8.744, 6.398, 14.152], [5.428, 5.683, 21.885], [9.364, 3.95, 15.413], [7.178, 9.819, 22.178], [10.59, 6.125, 16.252], [1.93, 7.154, 23.272], [7.014, 5.74, 18.37], [8.787, 4.832, 18.128], [10.172, 10.319, 14.516], [8.928, 0.432, 21.889], [5.396, 8.446, 11.974], [5.43, 1.904, 23.272], [2.728, 8.173, 15.786], [8.929, 1.904, 23.274], [5.428, 7.154, 23.274], [7.177, 6.007, 23.698], [1.56, 9.696, 17.804], [5.429, 8.586, 19.507], [7.065, 9.783, 20.013], [0.18, 0.757, 23.699], [1.93, 1.906, 23.272], [2.065, 6.682, 18.202], [8.528, 1.866, 17.752], [0.34, 5.361, 18.182], [7.177, 4.57, 22.174], [6.955, 4.881, 15.837], [0.18, 4.57, 22.173], [8.249, 9.571, 14.263], [7.116, 4.444, 20.016], [2.125, 4.251, 17.896], [8.915, 8.546, 19.436], [1.932, 5.684, 21.882], [1.786, 3.052, 19.472], [3.675, 8.447, 23.644], [8.928, 3.158, 21.69], [5.683, 3.032, 19.587], [10.249, 8.86, 15.771], [0.368, 1.664, 19.93], [5.167, 1.314, 16.444], [9.738, 2.32, 16.377], [7.394, 1.926, 19.935], [7.312, 7.304, 19.535], [4.35, 8.874, 16.034], [5.75, 8.226, 15.111], [7.875, 6.957, 16.75], [8.862, 5.638, 15.632], [10.123, 7.299, 18.551], [5.262, 4.589, 15.277], [3.739, 0.228, 16.056], [6.535, 0.4, 15.691], [0.746, 1.172, 15.821], [8.242, 9.616, 17.79], [4.089, 5.624, 16.18], [7.333, 0.617, 18.537], [5.138, 4.971, 13.658], [2.156, 0.691, 16.818], [8.999, 1.451, 14.86], [5.523, 4.299, 18.003], [7.432, 0.78, 14.142]]}, "run_times": ["melt and quench of 2 cells with the learned potential PET-MAD, 64 runs (167 atoms): 2,276 to 6,122 s each on 4 vCPUs (AMD EPYC, Intel Xeon).", "r²SCAN relaxation, 128 runs (167 atoms): 87 to 890 s each on 16 vCPUs (AMD EPYC, Intel Xeon).", "HSE06 single point, 4 runs (167 atoms): 673 to 1,024 s each on 16 vCPUs (AMD EPYC, Intel Xeon)."]}